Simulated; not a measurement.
{"formula": "Cu2CdGeTe3S", "space_group": "Cm", "property": "Seebeck coefficient against doping and temperature", "of": {"carriers": "electrons"}, "method": {"name": "Boltzmann equation at a constant relaxation time, on HSE06's bands with spin–orbit coupling, as our own script fitted them to its levels and r²SCAN's", "program": "The DFT code and BoltzTraP2 26.3.1", "known_error": "In our tests on five undoped semimetals at 300 K, it had the wrong sign in two, and missed the measured coefficients by 8 to 79 μV/K, while it gave another, Fe₂VAl, a false gap of about 1 eV. In later tests with the DFT code on ScAs and WSi₂, whose bands overlap by over 1 eV, it had the right signs, and missed their small coefficients by up to 7 μV/K. In our tests on 16 doped crystals with gaps under 1 eV in r²SCAN, it missed 66 measured coefficients by 20 μV/K in the median, and nine in ten by under 70."}, "notes": ["BoltzTraP2 interpolated the bands from 416 k-points that symmetry leaves distinct, and misses further points near the edges by about 2 meV.", "Each mass is that of one parabolic band with as many electrons and the same conductivity or Seebeck coefficient. Those are of the electrons alone, and count the undoped crystal's own among them.", "The values without an axis are for grains of all orientations side by side. In so low a symmetry the axes are the conductivity's principal ones, which are found anew at each doping and temperature.", "While one sign of carrier conducts, the coefficient depends on how the relaxation time changes with energy, and not on its length. The second set of values has scattering in proportion to the density of states, which in doped crystals missed measurements by more, nearly always falling short, and sometimes had the wrong sign.", "Doping only moves the Fermi level in the static crystal's bands, which is crude at 10²¹ per cm³. Phonon drag and polarons are left out, and whether the crystal can be so doped or so heated isn't calculated.", "The remaining notes are on the crystal's structure and ground state.", "The ground state's two gaps alone don't show whether spin–orbit coupling has inverted the bands.", "r²SCAN+rVV10 puts Cu's and Ag's filled d levels too high, so such a compound's gap is typically 0.6 to 1.1 eV too narrow, and can close."], "caution": "Some of these results are doubtful; see the notes after them.", "values": {"net_doping_per_cm3": [1e+18, 1e+19, 1e+20, 1e+21], "seebeck_coefficient_microvolt_per_K": {"300 K": [-324, -155, -51, null], "600 K": [-435, -247, -104, null], "900 K": [-377, -311, -150, null]}, "seebeck_coefficient_with_scattering_by_density_of_states_microvolt_per_K": {"300 K": [-256, -96, -11, null], "600 K": [-355, -171, -33, null], "900 K": [-361, -223, -61, null]}, "seebeck_coefficient_by_axis_microvolt_per_K": {"best conducting": {"300 K": [-324, -155, -51, null], "600 K": [-435, -246, -103, null], "900 K": [-381, -311, -151, null]}, "second": {"300 K": [-324, -154, -52, null], "600 K": [-435, -247, -108, null], "900 K": [-338, -316, -158, null]}, "third": {"300 K": [-325, -156, -51, null], "600 K": [-434, -247, -100, null], "900 K": [-411, -306, -142, null]}}, "conductivity_over_relaxation_time_1e18_per_ohm_m_s": {"300 K": [0.11, 1.1, 9.5, null], "600 K": [0.1, 1.0, 9.0, null], "900 K": [0.13, 0.92, 8.0, null]}, "conductivity_over_relaxation_time_by_axis_1e18_per_ohm_m_s": {"best conducting": {"300 K": [0.14, 1.3, 12, null], "600 K": [0.13, 1.3, 11, null], "900 K": [0.15, 1.1, 9.9, null]}, "second": {"300 K": [0.099, 0.96, 8.5, null], "600 K": [0.094, 0.92, 8.2, null], "900 K": [0.11, 0.84, 7.4, null]}, "third": {"300 K": [0.094, 0.92, 8.3, null], "600 K": [0.089, 0.88, 7.7, null], "900 K": [0.11, 0.79, 6.8, null]}}, "undoped_seebeck_coefficient_microvolt_per_K": {"600 K": -180, "900 K": -139}, "undoped_seebeck_coefficient_with_scattering_by_density_of_states_microvolt_per_K": {"600 K": -394, "900 K": -300}, "undoped_seebeck_coefficient_by_axis_microvolt_per_K": {"best conducting": {"600 K": 0, "900 K": -55}, "second": {"600 K": -309, "900 K": -176}, "third": {"600 K": -335, "900 K": -229}}, "undoped_conductivity_over_relaxation_time_1e18_per_ohm_m_s": {"600 K": 0.0045, "900 K": 0.077}, "undoped_conductivity_over_relaxation_time_by_axis_1e18_per_ohm_m_s": {"best conducting": {"600 K": 0.006, "900 K": 0.098}, "second": {"600 K": 0.004, "900 K": 0.07}, "third": {"600 K": 0.0035, "900 K": 0.062}}, "undoped_carriers_of_each_sign_per_cm3": {"600 K": 2.8e+16, "900 K": 5.4e+17}, "fermi_level_above_the_conduction_band_bottom_eV": {"300 K": [-0.03, 0.06, 0.24, null], "600 K": [-0.12, 0.01, 0.22, null], "900 K": [-0.23, -0.06, 0.18, null]}, "conductivity_mass_in_electron_masses": {"300 K": [0.26, 0.26, 0.3, null], "600 K": [0.27, 0.28, 0.31, null], "900 K": [0.3, 0.31, 0.35, null]}, "seebeck_mass_in_electron_masses": {"300 K": [0.27, 0.3, 0.37, null], "600 K": [0.32, 0.33, 0.4, null], "900 K": [0.37, 0.38, 0.44, null]}, "highest_power_factor_over_relaxation_time_1e10_W_per_m_K2_s": {"300 K": 2.9, "600 K": 10, "900 K": 19}, "doping_at_that_power_factor_per_cm3": {"300 K": 3e+19, "600 K": 2e+20, "900 K": 2e+20}, "seebeck_coefficient_at_that_power_factor_microvolt_per_K": {"300 K": -100, "600 K": -80, "900 K": -113}, "with_a_coefficient_of_at_least_100_microvolt_per_K": {"highest_power_factor_over_relaxation_time_1e10_W_per_m_K2_s": {"600 K": 9.7}, "doping_at_that_power_factor_per_cm3": {"600 K": 1e+20}, "seebeck_coefficient_at_that_power_factor_microvolt_per_K": {"600 K": -100}}, "gap_of_these_bands_eV": 0.66}, "structure": {"cell": {"a": 8.445, "b": 8.477, "c": 7.086, "beta": 125.56}, "sites": [["Cu", "4b", 0, 0.2242, 0], ["Cd", "2a", 0.4713, 0, 0.4572], ["Ge", "2a", 0.0076, 0, 0.4664], ["Te", "2a", 0.6253, 0, 0.1921], ["Te", "4b", 0.1309, 0.2377, 0.7524], ["S", "2a", 0.0962, 0, 0.2144]], "relaxed_in": "r²SCAN+rVV10", "starting_structure": "a calculated one from the Open Quantum Materials Database"}, "ground_state": {"method": "r²SCAN+rVV10", "program": "dft", "energy_above_hull_meV_per_atom": 34, "magnetic_order": "none"}, "notes_on_the_results": {"notes": ["The bands are r²SCAN's, corrected by a fit to HSE06's own levels at 39 k-points. Near the edges the fit misses a point that is left out of it by about 6 meV, on average.", "The bands have a gap of 0.66 eV, against a gap of 0.15 eV in r²SCAN with spin–orbit coupling. HSE06 was made self-consistent on a thin k-mesh, which can widen a narrow gap by about 0.05 eV.", "Within 0.3 eV of their bottom, the conduction bands have minima at the zone-boundary point k = (1, 0, −0.5) (one valley), at Γ (one valley, 0.08 eV higher) and at the zone-boundary point k = (0, 1, 0) (one valley, 0.28 eV higher). Here k is in the reciprocal axes of the conventional cell. Valleys with a barrier of under 15 meV between them count as one.", "The undoped crystal's own electrons and holes change the coefficient by 10 μV/K or more up to 10¹⁸ per cm³ at 900 K, and the second set's often at heavier doping and lower temperature too. Those values hang on the gap, and on giving electrons and holes the same relaxation time.", "The undoped values hang on the gap, and the coefficient above all on the assumption that electrons and holes have the same relaxation time. At 600 K they hold only for a perfect crystal, since a real one's defects can outnumber so few carriers. At 300 K the gap is too wide for the sums to give them.", "A null Seebeck coefficient at one doping is where the Fermi level would lie over 0.5 eV beyond the gap, which wasn't calculated.", "The highest power factor is sought among the dopings of 10¹⁷ to 10²¹ per cm³ that give the coefficient the carriers' own sign, and leave the Fermi level within 0.5 eV of the gap. At 600 K its coefficient is under 100 μV/K in size, so the carriers' own conduction of heat would leave a poor thermoelectric."]}, "run_times": {"this_property": ["r²SCAN single point, 2 runs (8 atoms): 8 s (48 k-points) and 20 s (200 k-points) on 4 vCPUs (AMD EPYC).", "r²SCAN single point with band energies (8 atoms, 120 k-points, bands at 172 k-points): 15 s on 16 vCPUs (AMD EPYC).", "r²SCAN single point with band energies (8 atoms, 120 k-points, bands at 10 k-points): 13 s on 4 vCPUs (AMD EPYC).", "r²SCAN+SOC single point with band energies, 8 runs (8 atoms, 100 k-points): from 21 s (bands at 8 k-points) to 56 s (bands at 84 k-points) on 16 vCPUs (AMD EPYC), summing to 5.7 min.", "Gaussian-process model of a hybrid's correction to the bands, 3 runs: 2 to 3 s each on 4 vCPUs (AMD EPYC), summing to 7 s.", "HSE06+SOC single point with band energies, 2 runs (8 atoms, 16 k-points, light settings): 3.3 min (bands at 18 k-points) and 3.6 min (bands at 13 k-points) on 16 vCPUs (AMD EPYC).", "BoltzTraP2, band interpolation and Boltzmann transport (8 atoms, 8 bands, 416 irreducible k-points): 22 s on 4 vCPUs (AMD EPYC).", "BoltzTraP2, band interpolation and search for valleys (8 atoms, 8 bands, 416 irreducible k-points): 19 s on 4 vCPUs (AMD EPYC).", "Together these used 3.5 vCPU-hours."]}}